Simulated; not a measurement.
{"material": "amorphous SiO₂/largely crystalline HfO₂ with an oxide layer of 75% Pa and 25% In", "family": "dipole layers between amorphous silica and largely crystalline hafnia", "design": {"dopant": "In", "codopant": "Pa", "share": 75}, "added_cations_1e14_per_cm2": {"In": 1.81, "Pa": 5.44}, "method": "Learned potentials made this structure. NEP89 quenched the two films, and PET-MAD relaxed them, and then, with every mass set to 25 u, melted the middle of the stack at 5000 K, held it at 3200 K for 4.5 ps, cooled it to 1400 K in 9 ps and then to 100 K, and relaxed it. r²SCAN at 500 eV (PAW, Γ point, dipole correction) then relaxed it for up to 12 steps, towards 0.12 eV/Å. Atoms tagged 0 stayed where the potentials put them, and those tagged 2 moved as one body. The undoped stacks' and crystalline oxides' values were calculated beforehand in the DFT code, with the same PAW files. A threshold shift is the vacuum step of a blank, which is the same stack with a layer of HfO₂, less this stack's.", "check_against_measurements": "This method missed its check: for six elements, differences between mean shifts were 0.32 V off, where 0.25 was allowed and predicting no change gives 0.44. That supports a large change's direction, and not its size. The other quantities are unchecked. No measured shift was compared for In. No measured shift was compared for Pa.", "limits": "There is no silicon channel, gate metal or fixed charge, and the layer was put at the interface by hand. The potentials have no explicit long-range electrostatics. PET-MAD's energies favour large dipoles more than r²SCAN's do, so it probably exaggerates differences between layers. The slab's free faces can set its gap. The melt's height is fixed by an assumed volume for each oxide, which the added thickness mostly repeats.", "note": "This is one small glass. Its step scatters from glass to glass by 0.6 to 1.2 V, depending on the layer, so only the mean of many is a prediction. A state's shares are as the DFT code divides it among the atoms, and another division would give other shares.", "zero_of_the_shifts": "The blank only adds HfO₂ to HfO₂, which should shift nothing, yet its vacuum step lies 0.26 ± 0.05 V from that of the stack with no layer, for an unknown cause. So the zero of these shifts is unsure by about that much, and those from the blank were mostly more negative than the measured ones. This layer's mean shift is negative from the blank and positive from the stack with no layer, so the calculation doesn't show which way it moves a threshold.", "threshold_shift_of_all_cells_V": {"mean": -0.176, "standard_error": 0.06, "cells": 127, "mean_from_the_stack_with_no_layer": 0.085}, "r2SCAN": {"vacuum_step_hafnia_less_silica_eV": -1.428, "slab_gap_eV": 2.747, "highest_filled_state_shares": {"Si": 0.0, "O": 0.95, "Hf": 0.04, "Pa": 0.0, "In": 0.0}, "lowest_empty_state_shares": {"Si": 0.0, "O": 0.1, "Hf": 0.0, "Pa": 0.9, "In": 0.0}, "threshold_shift_V": 0.187, "largest_force_left_eV_per_angstrom": 0.499, "dopants": {"In": {"effective_coordination_number": 4.67, "oxygen_bond_angstrom": 2.096, "share_of_its_oxygens_on_Si": 0.88, "share_of_its_oxygens_on_Hf": 0.0}, "Pa": {"effective_coordination_number": 5.28, "oxygen_bond_angstrom": 2.177, "share_of_its_oxygens_on_Si": 0.35, "share_of_its_oxygens_on_Hf": 0.65}}, "Si_O_Si_bridges": 39, "oxygens_on_one_Si": 18, "O_O_bonds": 0}, "structure_from_the_learned_potentials": {"cell_angstrom": [10.5, 10.5, 30.0], "elements": "Si Si O O O O Si Si O Si Si Si O O Si O O O O O Si Si Si O Si Si O O Si Si O Si O O O O O Si Si O O O O O O O O O O O Si O Si O O O Si O O O Si O O O O O O O O Si Si O O O O O Hf Hf Hf O O O Hf O O O O O Hf O Hf O Hf O O O O Hf O O Hf O Hf Hf Hf O O Hf Hf O Hf O O O O O Hf O O O O O Hf Hf Hf O Hf O Hf O O O O O O Hf O O O O O Hf O Hf Pa O O O O O Pa O O O O Pa O In O O O O O Pa O Pa Pa O In O", "tags": "11101110100010000010101010011111000100001110011001001010010111100110010111211111121212222121212112221222111211222212111221212112221111222222112111111111111111111111111111", "positions_angstrom": [[10.45, 7.125, 17.453], [8.151, 1.013, 9.384], [1.985, 5.801, 9.818], [2.651, 1.291, 7.416], [3.573, 7.456, 18.692], [0.058, 9.892, 12.383], [4.102, 9.027, 12.482], [8.625, 1.405, 6.307], [9.237, 7.322, 12.755], [2.862, 2.906, 7.347], [1.826, 6.92, 8.7], [10.411, 3.842, 6.257], [5.487, 3.919, 13.445], [6.499, 3.457, 7.58], [7.624, 4.631, 7.624], [4.256, 3.054, 6.425], [7.015, 5.874, 6.8], [8.949, 10.359, 5.884], [5.087, 10.249, 12.839], [7.37, 8.236, 5.758], [0.147, 0.576, 11.274], [3.783, 0.12, 7.454], [2.847, 4.459, 10.141], [3.461, 9.398, 6.423], [10.046, 6.101, 13.58], [7.291, 8.768, 8.965], [8.755, 1.414, 7.95], [0.356, 2.462, 16.486], [0.327, 3.589, 11.701], [8.117, 3.842, 10.384], [9.022, 5.929, 14.824], [6.305, 0.235, 13.806], [2.096, 7.242, 5.553], [6.136, 8.044, 8.075], [7.091, 1.838, 5.821], [1.854, 3.709, 11.19], [9.135, 4.276, 7.17], [0.604, 6.722, 6.041], [6.324, 7.329, 6.611], [3.176, 3.6, 8.805], [0.186, 2.007, 12.083], [1.386, 0.386, 10.209], [7.537, 2.376, 9.998], [7.843, 4.937, 9.188], [9.776, 2.42, 5.675], [7.583, 7.965, 10.294], [1.602, 8.391, 9.385], [1.421, 3.504, 6.84], [3.222, 7.095, 7.876], [9.736, 3.866, 10.536], [3.409, 7.758, 6.398], [8.639, 8.682, 8.006], [7.02, 3.262, 13.271], [4.869, 7.239, 5.889], [0.831, 7.022, 14.026], [10.0, 7.893, 5.776], [8.78, 8.806, 6.357], [3.624, 5.544, 14.079], [7.026, 10.352, 9.212], [4.265, 4.798, 10.787], [4.485, 4.309, 14.689], [5.047, 7.86, 11.844], [10.498, 4.686, 12.891], [5.224, 0.85, 7.229], [3.758, 9.966, 8.915], [8.077, 2.432, 17.087], [7.541, 9.64, 13.551], [0.204, 5.249, 5.42], [0.657, 6.54, 7.658], [2.455, 9.677, 9.914], [5.748, 2.313, 6.708], [9.294, 0.495, 10.392], [3.9, 2.258, 20.416], [3.566, 4.144, 18.738], [8.027, 2.402, 24.574], [5.733, 0.268, 15.332], [7.605, 5.887, 19.172], [4.948, 4.174, 20.491], [4.417, 0.214, 16.87], [1.101, 4.095, 19.04], [7.275, 0.575, 19.337], [2.777, 5.907, 24.568], [10.299, 7.701, 20.445], [10.469, 2.405, 24.517], [7.976, 3.552, 14.507], [8.029, 5.901, 24.569], [2.77, 9.406, 24.572], [10.423, 7.658, 22.561], [9.174, 7.654, 24.147], [6.353, 5.797, 20.832], [6.587, 9.402, 23.047], [9.156, 2.237, 20.31], [9.174, 0.651, 24.149], [1.102, 5.928, 20.877], [7.7, 4.149, 22.758], [0.964, 7.361, 18.742], [9.071, 6.002, 20.599], [3.921, 0.653, 24.147], [5.173, 0.652, 22.562], [7.702, 0.65, 22.761], [2.26, 2.433, 19.291], [5.174, 7.651, 22.56], [3.921, 7.655, 24.144], [3.923, 4.154, 24.149], [10.298, 0.497, 20.466], [6.317, 9.379, 20.953], [8.826, 4.205, 18.879], [1.337, 5.907, 23.041], [0.885, 0.588, 16.858], [3.735, 5.801, 20.639], [6.587, 5.901, 23.046], [7.701, 7.653, 22.759], [5.173, 4.152, 22.564], [10.424, 0.653, 22.561], [3.095, 1.736, 17.517], [10.47, 5.906, 24.514], [2.368, 5.86, 19.14], [2.631, 9.861, 16.426], [1.08, 2.388, 20.976], [2.451, 7.658, 22.753], [2.452, 0.656, 22.756], [0.988, 9.345, 20.977], [6.586, 2.399, 23.047], [4.65, 3.394, 17.271], [1.334, 9.407, 23.042], [9.1, 7.415, 18.37], [7.531, 2.554, 19.009], [10.465, 9.407, 24.517], [1.338, 2.406, 23.044], [2.776, 2.406, 24.573], [6.583, 7.58, 18.628], [4.919, 7.748, 15.94], [6.366, 2.514, 20.862], [3.838, 3.044, 15.411], [5.212, 9.402, 24.515], [9.174, 4.151, 24.145], [5.218, 2.402, 24.521], [5.22, 5.906, 24.52], [8.022, 9.402, 24.58], [2.452, 4.155, 22.758], [5.586, 1.824, 17.927], [10.176, 4.131, 20.454], [10.424, 4.152, 22.559], [5.31, 0.624, 20.313], [9.256, 3.924, 16.331], [7.672, 5.526, 17.057], [2.569, 6.03, 16.847], [6.16, 4.226, 18.789], [6.798, 1.656, 13.184], [6.495, 6.518, 13.521], [7.829, 9.411, 18.14], [5.397, 4.857, 15.954], [9.104, 9.356, 20.141], [7.971, 8.537, 16.056], [9.545, 10.403, 17.587], [4.787, 7.991, 20.188], [3.026, 9.412, 11.382], [4.833, 5.855, 12.346], [0.099, 0.103, 15.021], [3.807, 9.81, 20.511], [3.281, 8.525, 13.786], [0.351, 8.169, 16.294], [5.241, 9.82, 18.387], [9.904, 8.987, 14.188], [10.462, 5.587, 17.0], [2.779, 7.461, 15.533], [6.798, 6.768, 15.637], [1.074, 0.805, 18.918], [7.223, 8.02, 12.217], [7.466, 4.053, 11.881]]}, "structure_after_r2SCAN": {"cell_angstrom": [10.5, 10.5, 30.0], "elements": "Si Si O O O O Si Si O Si Si Si O O Si O O O O O Si Si Si O Si Si O O Si Si O Si O O O O O Si Si O O O O O O O O O O O Si O Si O O O Si O O O Si O O O O O O O O Si Si O O O O O Hf Hf Hf O O O Hf O O O O O Hf O Hf O Hf O O O O Hf O O Hf O Hf Hf Hf O O Hf Hf O Hf O O O O O Hf O O O O O Hf Hf Hf O Hf O Hf O O O O O O Hf O O O O O Hf O Hf Pa O O O O O Pa O O O O Pa O In O O O O O Pa O Pa Pa O In O", "tags": "11101110100010000010101010011111000100001110011001001010010111100110010111211111121212222121212112221222111211222212111221212112221111222222112111111111111111111111111111", "positions_angstrom": [[11.162, 6.525, 17.226], [8.174, 0.981, 9.378], [2.006, 5.778, 9.806], [2.651, 1.291, 7.416], [4.266, 7.157, 18.665], [0.045, 9.799, 12.359], [4.345, 8.866, 12.442], [8.625, 1.405, 6.307], [9.352, 7.148, 12.571], [2.862, 2.906, 7.347], [1.826, 6.92, 8.7], [10.411, 3.842, 6.257], [5.74, 3.782, 13.442], [6.499, 3.457, 7.58], [7.624, 4.631, 7.624], [4.256, 3.054, 6.425], [7.015, 5.874, 6.8], [8.949, 10.359, 5.884], [5.349, 10.077, 12.84], [7.37, 8.236, 5.758], [0.173, 0.48, 11.25], [3.783, 0.12, 7.454], [2.902, 4.459, 10.142], [3.461, 9.398, 6.423], [10.204, 5.981, 13.361], [7.291, 8.768, 8.965], [8.755, 1.414, 7.95], [0.838, 2.015, 16.236], [0.41, 3.462, 11.582], [8.207, 3.812, 10.316], [9.355, 5.847, 14.731], [6.623, 0.135, 13.699], [2.096, 7.242, 5.553], [6.136, 8.044, 8.075], [7.091, 1.838, 5.821], [1.938, 3.605, 11.135], [9.135, 4.276, 7.17], [0.604, 6.722, 6.041], [6.324, 7.329, 6.611], [3.176, 3.6, 8.805], [0.203, 1.918, 12.046], [1.491, 0.309, 10.31], [7.589, 2.351, 10.004], [7.843, 4.937, 9.188], [9.776, 2.42, 5.675], [7.637, 7.978, 10.282], [1.633, 8.362, 9.438], [1.421, 3.504, 6.84], [3.222, 7.095, 7.876], [9.831, 3.781, 10.413], [3.409, 7.758, 6.398], [8.639, 8.682, 8.006], [7.254, 3.152, 13.16], [4.869, 7.239, 5.889], [0.991, 6.952, 13.675], [10.0, 7.893, 5.776], [8.78, 8.806, 6.357], [3.986, 5.409, 14.198], [7.026, 10.352, 9.212], [4.3, 4.796, 10.823], [4.847, 4.161, 14.794], [5.279, 7.684, 11.815], [10.603, 4.519, 12.8], [5.224, 0.85, 7.229], [3.758, 9.966, 8.915], [8.527, 2.117, 16.835], [7.839, 9.54, 13.511], [0.204, 5.249, 5.42], [0.657, 6.54, 7.658], [2.541, 9.61, 9.963], [5.748, 2.313, 6.708], [9.355, 0.431, 10.324], [4.803, 1.803, 20.326], [4.514, 3.595, 18.469], [9.015, 1.892, 24.39], [6.18, 0.303, 15.266], [8.47, 5.329, 18.978], [5.866, 3.653, 20.331], [5.21, -0.548, 16.818], [2.042, 3.588, 18.848], [8.37, 0.094, 19.258], [3.765, 5.397, 24.383], [11.278, 7.159, 20.319], [11.456, 1.895, 24.332], [8.299, 3.39, 14.337], [9.017, 5.391, 24.384], [3.758, 8.896, 24.387], [11.41, 7.148, 22.376], [10.161, 7.144, 23.962], [7.322, 5.277, 20.679], [7.574, 8.892, 22.862], [10.108, 1.782, 20.145], [10.162, 0.141, 23.964], [2.089, 5.445, 20.699], [8.687, 3.639, 22.573], [1.669, 6.663, 18.52], [10.028, 5.484, 20.356], [4.908, 0.143, 23.962], [6.16, 0.142, 22.378], [8.69, 0.14, 22.576], [3.218, 1.928, 19.102], [6.161, 7.141, 22.375], [4.908, 7.145, 23.959], [4.911, 3.644, 23.964], [11.231, 0.014, 20.306], [7.296, 8.832, 20.718], [9.736, 3.682, 18.613], [2.325, 5.397, 22.856], [1.5, 0.206, 16.65], [4.721, 5.313, 20.354], [7.575, 5.391, 22.861], [8.688, 7.143, 22.574], [6.16, 3.642, 22.379], [11.412, 0.143, 22.376], [4.095, 1.158, 17.394], [11.457, 5.396, 24.329], [3.3, 5.355, 18.877], [3.276, 9.395, 16.47], [2.037, 1.855, 20.786], [3.438, 7.147, 22.568], [3.44, 0.146, 22.571], [1.936, 8.856, 20.777], [7.574, 1.889, 22.862], [5.635, 2.715, 17.103], [2.322, 8.897, 22.857], [9.793, 6.858, 18.067], [8.433, 2.057, 18.865], [11.452, 8.897, 24.332], [2.325, 1.895, 22.859], [3.763, 1.896, 24.388], [7.283, 6.902, 18.372], [5.467, 7.93, 15.997], [7.328, 2.017, 20.698], [4.324, 2.836, 15.479], [6.199, 8.892, 24.33], [10.162, 3.64, 23.96], [6.205, 1.892, 24.336], [6.207, 5.396, 24.335], [9.01, 8.892, 24.395], [3.439, 3.645, 22.573], [6.427, 1.208, 18.168], [11.113, 3.628, 20.246], [11.411, 3.641, 22.374], [6.259, 0.154, 20.101], [9.791, 3.511, 16.027], [8.339, 4.992, 16.856], [3.35, 5.69, 16.768], [7.063, 3.698, 18.656], [7.045, 1.548, 12.997], [6.724, 6.437, 13.674], [8.65, 8.885, 18.142], [5.938, 4.634, 15.944], [10.104, 8.801, 19.89], [8.456, 8.228, 15.967], [10.25, 9.943, 17.246], [5.69, 7.467, 20.049], [3.248, 9.292, 11.372], [5.089, 5.692, 12.394], [1.06, -0.459, 14.778], [4.774, 9.325, 20.312], [3.596, 8.278, 13.749], [1.076, 7.655, 16.156], [6.346, 9.247, 18.302], [10.286, 8.727, 14.137], [11.156, 5.045, 16.612], [3.352, 7.302, 15.591], [7.302, 6.463, 15.719], [1.858, 0.405, 18.674], [7.414, 7.913, 12.23], [7.613, 4.066, 11.827]]}, "run_times": ["melt and quench of 2 cells with the learned potential PET-MAD, 64 runs (170 atoms): 4,447 to 6,312 s each on 4 vCPUs (AMD EPYC).", "r²SCAN relaxation, 128 runs (170 atoms): 335 to 3,341 s each on 16 vCPUs (AMD EPYC, Intel Xeon).", "HSE06 single point, 4 runs (170 atoms): 583 to 734 s each on 16 vCPUs (AMD EPYC)."]}